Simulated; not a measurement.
{"film": "amorphous In–Ga–Zn oxide (In:Ga:Zn = 3:1:1)", "defect": "an oxygen vacancy", "method": "Plane-wave PAW DFT in VASP 6.6.1, with the potentials In_d, Ga_d_GW, Zn, O and H, at 450 eV, in a periodic amorphous cell of about 72 metal atoms, made self-consistent at the one k-point (¼, ¼, ¼). Each run begins with a rough one in PBEsol, which in a charged cell gives a BRMIX warning, as it starts from neutral atoms. Every run is a single point at a structure that r²SCAN relaxed in our DFT code, in a cell that a learned potential had quenched. A defect's structure is a minimum from a search about one site. It needn't be the lowest there, nor its charge the stable one. The cell has one defect for about 100 O, and a uniform background cancels any charge. Its O are matched to the perfect film's by the least movement, which also names any vacant site, and a distance from the defect is from the nearest of that site and its H. r²SCAN and LAK are meta-GGAs, and HSE06 is a screened hybrid. A shift is a core electron's binding energy, as XPS sees it, less its element's mean in the perfect cell. An initial-state shift has no hole, and is that of the depth of r²SCAN's 1s level, for the metals too. A shift with the hole comes from the cost in total energy of taking an electron from one atom's O 1s, In 3d, Ga 2p or Zn 2p shell and out of the cell, while the valence electrons relax, without spin, and the atoms and the other core electrons are held. That cost less the 1s level's depth is set against its mean over eight O, or two atoms of that metal, drawn at random from the perfect cell, and the difference is added to the initial-state shift. A defect's cell is aligned with the perfect one on the levels of the half of the atoms that lie furthest from the defect. The atoms described are any hydroxyl's O, the nearest metal to any H on metal and, where electrons are trapped, the nearby metal or pair of metals whose spheres gain most s electrons in r²SCAN. Beside an H, those must also match the metals that hold the electrons in our DFT code. If that leaves no O or no metal, the most changed one is added, which is that within 4 Å whose 1s level the defect moves most, up or down. In, Ga and Zn count as bonded to O within 2.65, 2.35 and 2.5 Å, and to H within 2.45, 2.2 and 2.25, and H to O within 1.3.", "film's_making": "The film is modelled by 8 cubic, periodic and stoichiometric cells of 168 atoms, with no surface and no hydrogen of their own. A learned potential cooled each from a melt, at 10 K/ps from 1,900 to 700 K, at no pressure. r²SCAN relaxed the cells to zero pressure, though a cube keeps a shear stress of about 1 GPa, and aged them: it put a vacancy (neutral, and +2) or a proton at each O, or a hydride beside each metal atom, relaxed, undid that and relaxed again, and kept any form that was over 0.04 eV lower with no O–O or metal–metal bond. A wider search can still find lower ones. A sputtered or ALD film isn't made so, and its structure may differ.", "known_errors": "An initial-state shift can have the wrong sign beside a defect: in our first 450 or so defects, r²SCAN's hole added 0.4 to 1.0 eV at a hydroxyl, and took 0.3 to 1.0 eV from a metal with trapped electrons, 0.2 ± 0.1 from a hydride's metal and 0.1 ± 0.2 from an O beside a vacancy. Beside a charged defect that was alone, with no free carriers, the shifts would be roughly 0.2 eV higher for each positive charge and lower for each negative one, which can be 100% of them, and that isn't added. The few drawn atoms leave the zero of the shifts with a hole unsure by about 0.04 eV, or 8% of a shift of 0.5 eV. In five defects' cells, a cutoff of 600 eV or four k-points moved r²SCAN's shifts by at most 0.01 eV, or 2% of their mean size. Between gases, such shifts were within about 5% of those of PySCF with all electrons, though each metal had only two or three gases. No larger cell was tried, and no second code has repeated a film.", "lab_check": "Against hydroxyls' measured O 1s shifts in eight crystalline hydroxides and oxyhydroxides, r²SCAN's were 14% (0.16 eV) off on average, mostly too small, which passes our bar of 25%. LAK's and HSE06's were 12% off. In amorphous InGaZnO₄, ZnGa₂O₄ and ZnAl₂O₄, seven separations of O 1s from a metal's line, less the same in that metal's own oxide, were 92% (0.23 eV) off in r²SCAN, which misses that bar, though the sources themselves scatter by 0.1 to 0.3 eV. The shifts of metal–metal bonds in GaSe and InSe had the right sign and were 33% too small, but are too few for a test. No shift at a vacancy or a hydride was checked.", "series": "XPS shifts: oxygen vacancies in amorphous In–Ga–Zn oxide (In:Ga:Zn = 3:1:1)", "cell": {"name": "cell 2, site 72", "atoms_with_no_defect": "In42 Ga14 Zn14 O98", "side_Å": 12.91, "film's_density_g/cm³": 6.27}, "charge": "+2", "metals_about_the_vacant_site_in_the_perfect_film": "In3", "atoms_within_4_Å_of_the_defect_or_described_below,_by_their_numbers_in_this_cell,_xyz_in_Å": "the vacant site: 0.00 0.00 0.00; O 100: 1.87 -1.24 -1.23; In 36: 2.09 -1.33 0.87; In 1: -0.30 2.62 0.11; O 97: -1.43 -1.23 1.86; In 32: 0.07 -1.39 -2.31; O 151: 0.74 2.03 1.80; O 141: 1.28 2.37 -1.33; O 116: -0.81 -2.74 -1.01; In 20: -2.43 -2.00 0.12; O 72: -1.82 2.31 -1.30; O 137: 3.17 0.59 0.80; O 92: 0.76 -2.89 1.51; In 10: -2.50 0.46 2.44; O 105: -3.55 -0.19 0.49; Ga 48: 2.34 1.26 2.46; O 138: -1.93 -1.12 -2.88; O 118: 2.18 -0.61 2.90; O 127: -2.53 2.32 1.35; Ga 49: -0.55 -2.56 2.80; In 4: 3.25 1.95 -0.80; O 79: 0.88 -0.31 -3.81", "atoms": [{"line": "O 1s of atom 100", "is": "the most changed O within 4 Å", "neighbours_(and_how_many_O_each_metal_has)": "Ga at 1.88 Å (4 O), In at 2.10 Å (4 O), In at 2.12 Å (5 O)", "from_the_defect_Å": 2.56, "in_the_perfect_film": "Ga at 1.84 Å (4 O), In at 2.12 Å (5 O), In at 2.15 Å (6 O)", "moved_from_there_Å": 0.33, "initial-state_shift_in_r²SCAN_eV": 0.76, "of_which_the_change_from_the_perfect_film_eV": 0.7, "shift_with_the_hole_eV": {"r²SCAN": 0.8, "LAK": 0.84, "HSE06": 0.83}}, {"line": "In 3d of atom 32", "is": "the most changed metal within 4 Å", "neighbours": "O at 2.02, 2.07, 2.10 and 2.10 Å; nearest metal Ga at 3.13 Å", "from_the_defect_Å": 2.7, "in_the_perfect_film": "O at 2.07, 2.08, 2.12, 2.13 and 2.27 Å; nearest metal In at 3.21 Å", "moved_from_there_Å": 0.67, "initial-state_shift_in_r²SCAN_eV": 0.75, "of_which_the_change_from_the_perfect_film_eV": 0.91, "shift_with_the_hole_eV": {"r²SCAN": 0.71, "LAK": 0.72, "HSE06": 0.79}}], "other_atoms_within_4_Å": {"columns": "the atom (and its neighbours), its distance from the defect in Å, its initial-state shift in r²SCAN, and the change in that from the perfect film, in eV", "rows": ["In 36 (5 O, was 6 O) 2.63 0.34 0.30", "In 1 (5 O, was 6 O) 2.64 0.29 0.28", "O 97 (In2Ga) 2.65 0.27 0.35", "O 151 (In2Ga) 2.81 -0.08 0.37", "O 141 (In2Ga) 3.00 0.41 0.12", "O 116 (In3, was In3Ga) 3.03 0.47 0.24", "In 20 (5 O) 3.15 0.22 0.04", "O 72 (In2Zn) 3.21 0.06 0.18", "O 137 (In3Ga) 3.32 0.10 0.15", "O 92 (In2Ga) 3.35 0.34 0.10", "In 10 (5 O) 3.52 0.39 0.15", "O 105 (In4) 3.59 0.66 0.13", "Ga 48 (5 O) 3.62 -0.18 0.08", "O 138 (In2Ga) 3.65 0.71 0.45", "O 118 (In3Ga) 3.68 0.16 0.01", "O 127 (In3Ga) 3.69 0.86 0.09", "Ga 49 (4 O) 3.83 0.17 0.16", "In 4 (5 O) 3.87 -0.06 -0.03", "O 79 (In3) 3.92 -0.17 0.25"]}, "initial-state_shifts_in_r²SCAN_of_the_cell's_97_O": {"mean_change_from_the_perfect_film_of_the_13_within_4_Å_eV": 0.24, "greatest_eV": {"here": 0.95, "at_the_same_sites_in_the_perfect_film": 0.88}, "number_over_+0.8_eV": {"here": 2, "at_the_same_sites_in_the_perfect_film": 1}}, "rough_addition_to_the_shifts_beside_the_defect_if_it_were_alone,_with_no_background_or_free_carriers,_as_a_point_charge_in_the_film's_calculated_static_permittivity_eV": 0.37, "mean_seconds_for_one_hole_on_16_vCPUs,_with_the_last_two_starting_from_r²SCAN's_orbitals": {"the start in PBEsol": 300, "r²SCAN": 477, "LAK": 608, "HSE06": 2632}, "run_times": ["r²SCAN ground state, with core levels and field gradients, in VASP, 2 runs (167 to 168 atoms): 664 to 867 s each on 16 vCPUs (AMD EPYC).", "single points with a core hole in r²SCAN, then LAK, then HSE06, in VASP, 2 runs (167 atoms): 3,984 to 4,053 s each on 16 vCPUs (Intel Xeon).", "LAK ground state, with core levels and field gradients, in VASP (167 atoms): 545 s on 16 vCPUs (AMD EPYC).", "HSE06 ground state, with core levels and field gradients, in VASP (167 atoms): 2,654 s on 16 vCPUs (Intel Xeon)."]}